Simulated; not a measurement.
{"formula": "MnGeAs2", "space_group": "I-42d", "property": "the band gap in LAK, TASK, mTASK or HLE17, semilocal stand-ins for a hybrid", "method": {"name": "a meta-GGA made for gaps, starting from the crystal as relaxed in r²SCAN", "program": "VASP 6.6.1", "settings": {"functional": "HLE17"}, "run_in": "HLE17", "in_general": "Each meta-GGA is self-consistent on the ground state's structure and magnetic order, without spin–orbit coupling. Against measured gaps, our mean signed errors for s–p semiconductors and for insulators over 4.5 eV were: TASK +0.1 and −0.5 eV, mTASK +0.4 and +0.5, LAK −0.2 and −2.4, HLE17 −0.3 and −1.7, and r²SCAN −0.6 and −2.5. All were low for oxides with empty d shells, and TASK averaged −0.7 in oxides and fluorides. VASP gives the levels, and our own scripts find the band edges. Any check in GPAW calls Libxc through a wrapper of our own for LAK and HLE17, and makes some of its PAW files afresh.", "caveats": ["HLE17's authors scaled its exchange and correlation empirically, partly to match semiconductors' measured band gaps, and this crystal may have been among those used."]}, "structure": {"cell": {"a": 5.823, "c": 11.066}, "sites": [["Mn", "4a", 0, 0, 0], ["Ge", "4b", 0, 0, 0.5], ["As", "8d", 0.2619, 0.25, 0.125]], "relaxed_in": "r²SCAN", "starting_structure": "a calculated one from the Alexandria database"}, "values": {"band_gap_in_HLE17_in_eV": 1.33, "excess_of_the_least_direct_gap_over_the_band_gap_in_HLE17_in_eV": 0}, "notes_on_the_results": {"notes": ["Band gap in HLE17, by VASP, on the structure and in the magnetic order that r²SCAN gave: 1.33 eV, direct, at Γ.", "Band gap in r²SCAN itself, by our DFT code in the ground state: 1.08 eV, indirect, from Γ to the zone-boundary point k = (0, 0, 1). Here k is in the reciprocal axes of the conventional cell.", "Moments within atomic spheres in HLE17: Mn 4.26 μB (r²SCAN has 4.09)."]}, "run_times": {"this_calculation": ["VASP, HLE17 ground state and band-edge search, including its r²SCAN start (8 atoms, 75 k-points, spin-polarised): 8.3 min on 16 vCPUs (Intel Xeon)."]}}